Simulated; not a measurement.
{"material": "amorphous Co₅₉Fe₃₀Nb₁₁", "nominal_atomic_percent": {"Co": 59.0, "Fe": 30.0, "Nb": 11.0}, "how_its_cells_were_made": "The learned potential PET-OMat-S 1.0 cooled 4 melts of about 100 atoms (starting temperature 1800 to 1900 K) at 14 to 45 K/ps, with its pressure corrected to DFT's, to 45% of their starting temperature, and then to 300 K in a few ps. VASP, in r²SCAN at one k-point, with collinear spin from a ferromagnetic start, then relaxed each glass's atoms and volume at 0 K. So fast a quench leaves more disorder than a real glass has, and the composition may really crystallise or unmix.", "cell": "Number 3 of 3. One cell's values scatter about the glass's.", "atoms_in_the_cell": {"Co": 59, "Fe": 30, "Nb": 11}, "structure": {"method": "A learned potential's quench, relaxed in r²SCAN by VASP.", "cubic_cell_side_angstrom": 10.64, "positions_angstrom": {"Co": [[5.35, 8.54, 3.78], [1.87, 4.0, 9.52], [5.76, 4.08, 9.35], [3.9, 9.78, 0.51], [6.42, 10.26, 7.69], [0.08, 2.73, 8.16], [9.99, 9.62, 4.66], [1.97, 8.7, 7.73], [3.95, 2.66, 9.85], [3.31, 1.4, 5.35], [7.4, 6.89, 3.9], [4.99, 8.37, 6.4], [6.45, 2.03, 0.61], [9.25, 7.71, 2.79], [1.57, 4.53, 7.28], [0.33, 0.28, 8.34], [6.78, 2.15, 8.86], [8.6, 9.21, 8.77], [4.64, 2.13, 2.85], [10.01, 1.51, 6.07], [1.08, 0.77, 4.13], [1.3, 9.14, 3.38], [5.44, 2.9, 4.93], [10.05, 4.31, 6.21], [3.95, 4.51, 3.55], [6.94, 1.68, 3.41], [9.69, 5.88, 1.15], [8.47, 7.11, 10.14], [3.75, 4.25, 8.04], [3.39, 1.35, 0.97], [5.07, 6.11, 7.87], [8.53, 9.1, 0.72], [1.23, 5.91, 0.37], [1.58, 10.14, 1.1], [2.93, 6.02, 2.05], [3.8, 10.45, 7.27], [7.73, 9.62, 3.36], [7.94, 4.29, 10.41], [1.29, 8.05, 5.38], [8.46, 3.36, 7.72], [2.34, 7.99, 10.59], [0.86, 6.89, 2.91], [3.26, 6.98, 4.3], [7.54, 0.26, 10.06], [10.57, 3.08, 4.11], [8.33, 0.83, 1.53], [9.3, 5.25, 3.71], [1.34, 1.76, 10.12], [9.08, 2.14, 10.1], [6.27, 6.36, 10.25], [6.89, 7.93, 1.8], [6.36, 8.96, 10.21], [0.14, 8.12, 0.96], [1.36, 2.66, 5.86], [7.5, 5.71, 1.75], [0.52, 6.69, 7.04], [9.29, 1.17, 3.66], [2.34, 2.84, 3.57], [5.25, 6.36, 2.72]], "Fe": [[0.66, 4.51, 2.4], [8.96, 7.12, 7.54], [8.31, 3.1, 4.97], [3.26, 9.32, 5.09], [10.05, 10.02, 2.32], [6.72, 7.76, 8.17], [5.05, 0.48, 9.57], [2.08, 6.4, 8.78], [6.98, 1.85, 6.48], [8.72, 0.8, 7.97], [3.26, 8.43, 2.44], [3.01, 6.65, 6.63], [7.47, 5.47, 8.38], [2.58, 3.61, 1.23], [6.11, 4.05, 6.87], [0.14, 8.22, 9.26], [3.51, 3.88, 5.81], [2.45, 2.05, 7.89], [3.24, 0.2, 3.09], [10.18, 9.13, 6.89], [1.49, 10.62, 6.31], [8.18, 0.21, 5.46], [4.77, 7.67, 0.85], [4.78, 1.95, 7.34], [10.17, 10.59, 10.48], [2.42, 10.43, 9.38], [10.6, 3.71, 0.22], [8.0, 5.51, 5.92], [6.71, 4.47, 3.74], [9.78, 7.11, 5.08]], "Nb": [[5.42, 6.17, 5.31], [8.58, 3.35, 2.08], [0.54, 1.8, 1.84], [5.82, 10.43, 1.85], [7.44, 8.46, 5.77], [5.44, 4.15, 1.34], [3.81, 5.55, 10.34], [10.13, 5.26, 8.97], [1.37, 5.27, 4.78], [4.25, 8.39, 8.87], [5.51, 0.11, 5.04]]}}, "density": {"method": "The volume that VASP's r²SCAN gave after the learned potential's quench.", "known_error": "Against 31 measured amorphous metals it was 3% high on average, and its root-mean-square error in a change was 9%.", "g_per_cm3": 8.51}}